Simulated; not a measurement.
{"formula": "NiMn5O12", "space_group": "C2/m", "property": "infrared spectrum", "method": {"name": "r²SCAN+U+rVV10 (U = 2.4 eV on Ni and 1.7 eV on Mn), from the harmonic vibrations at Γ and the Born charges, with those charges from Berry phases, and with the electronic permittivity in HSE06", "program": "dft", "known_error": "In our tests of r²SCAN on 200 measured infrared and Raman lines of 41 crystals, half of the frequencies were within 1.6% and nine in ten within 7%, soft ones worst, but no intensity was compared with a measurement; none of those tests was on a magnet."}, "notes": ["In our tests HSE06's electronic permittivity was 5% below the measured one in MnO, and 7 to 25% below PBEsol+U's in four oxides.", "By symmetry, the optical modes are 12Ag + 12Bg, seen in Raman spectra alone; and 11Au + 16Bu, seen in infrared spectra alone.", "Only a few kinds of bond are examined in naming a mode's motion, so it may also stretch others.", "The lines are at their harmonic, transverse frequencies. Stability away from Γ wasn't calculated. Intensities are areas, averaged over directions and for a mole of the formula as it's written. A relative one has the largest as 100, and is null where symmetry forbids the line. Brackets give the direction of the field that is absorbed. Only the main shares of the kinetic energy are given.", "The remaining notes are on the crystal's structure and ground state.", "In our tests on oxides, the gap in r²SCAN with a U missed measured ones by 0.5 eV on average, and was about as often too wide as too narrow.", "r²SCAN+U+rVV10 can choose the wrong magnetic order, or give one to a crystal that really has none."], "caution": "Some of these results are doubtful; see the notes after them.", "values": {"infrared_active_lines": 27, "strongest_line_cm-1": 479, "its_intensity_km_per_mol": 5162, "total_intensity_km_per_mol": 17933, "highest_polar_longitudinal_frequency_cm-1": 717, "lines": [{"frequency_cm-1": 40, "symmetry": "Bu (⊥ b)", "relative_intensity": 0, "raman_active": false, "kinetic_energy": "Mn 53%, O 36%"}, {"frequency_cm-1": 40, "symmetry": "Au (∥ b)", "relative_intensity": 0, "raman_active": false, "kinetic_energy": "Mn 53%, O 36%"}, {"frequency_cm-1": 78, "symmetry": "Bu (⊥ b)", "relative_intensity": 0, "raman_active": false, "kinetic_energy": "Mn 54%, O 35%"}, {"frequency_cm-1": 203, "symmetry": "Bg", "relative_intensity": null, "raman_active": true, "kinetic_energy": "Mn 78%, O 22%"}, {"frequency_cm-1": 217, "symmetry": "Bu (⊥ b)", "relative_intensity": 0, "raman_active": false, "kinetic_energy": "Mn 82%, O 18%"}, {"frequency_cm-1": 217, "symmetry": "Bg", "relative_intensity": null, "raman_active": true, "kinetic_energy": "Mn 82%, O 18%"}, {"frequency_cm-1": 245, "symmetry": "Bu (⊥ b)", "relative_intensity": 0, "raman_active": false, "kinetic_energy": "Ni 46%, O 28%, Mn 27%"}, {"frequency_cm-1": 389, "symmetry": "Au (∥ b)", "relative_intensity": 10, "raman_active": false, "kinetic_energy": "Mn 41%, Ni 40%, O 20%"}, {"frequency_cm-1": 389, "symmetry": "Bu (⊥ b)", "relative_intensity": 10, "raman_active": false, "kinetic_energy": "Mn 41%, Ni 40%, O 20%"}, {"frequency_cm-1": 403, "symmetry": "Ag", "relative_intensity": null, "raman_active": true, "kinetic_energy": "Mn 82%, O 18%"}, {"frequency_cm-1": 403, "symmetry": "Bg", "relative_intensity": null, "raman_active": true, "kinetic_energy": "Mn 82%, O 18%"}, {"frequency_cm-1": 412, "symmetry": "Bg", "relative_intensity": null, "raman_active": true, "kinetic_energy": "Mn 81%, O 19%"}, {"frequency_cm-1": 412, "symmetry": "Au (∥ b)", "relative_intensity": 0, "raman_active": false, "kinetic_energy": "Mn 81%, O 19%"}, {"frequency_cm-1": 412, "symmetry": "Bu (⊥ b)", "relative_intensity": 0, "raman_active": false, "kinetic_energy": "Mn 81%, O 19%"}, {"frequency_cm-1": 412, "symmetry": "Ag", "relative_intensity": null, "raman_active": true, "kinetic_energy": "Mn 81%, O 19%"}, {"frequency_cm-1": 441, "symmetry": "Bg", "relative_intensity": null, "raman_active": true, "kinetic_energy": "O 78%, Mn 22%", "motion": "stretches Mn–O"}, {"frequency_cm-1": 457, "symmetry": "Bu (⊥ b)", "relative_intensity": 0, "raman_active": false, "kinetic_energy": "O 82%, Mn 18%", "motion": "stretches Mn–O"}, {"frequency_cm-1": 458, "symmetry": "Bg", "relative_intensity": null, "raman_active": true, "kinetic_energy": "O 82%, Mn 18%", "motion": "stretches Mn–O"}, {"frequency_cm-1": 477, "symmetry": "Ag", "relative_intensity": null, "raman_active": true, "kinetic_energy": "O 99%"}, {"frequency_cm-1": 477, "symmetry": "Bg", "relative_intensity": null, "raman_active": true, "kinetic_energy": "O 98%"}, {"frequency_cm-1": 479, "symmetry": "Bu (⊥ b)", "relative_intensity": 100, "raman_active": false, "kinetic_energy": "O 64%, Mn 36%", "motion": "stretches Mn–O"}, {"frequency_cm-1": 479, "symmetry": "Au (∥ b)", "relative_intensity": 100, "raman_active": false, "kinetic_energy": "O 64%, Mn 36%", "motion": "stretches Mn–O"}, {"frequency_cm-1": 485, "symmetry": "Bu (⊥ b)", "relative_intensity": 1, "raman_active": false, "kinetic_energy": "O 95%", "motion": "stretches Mn–O"}, {"frequency_cm-1": 485, "symmetry": "Au (∥ b)", "relative_intensity": 1, "raman_active": false, "kinetic_energy": "O 97%", "motion": "stretches Mn–O"}, {"frequency_cm-1": 489, "symmetry": "Bg", "relative_intensity": null, "raman_active": true, "kinetic_energy": "O 97%"}, {"frequency_cm-1": 489, "symmetry": "Ag", "relative_intensity": null, "raman_active": true, "kinetic_energy": "O 97%"}, {"frequency_cm-1": 492, "symmetry": "Au (∥ b)", "relative_intensity": 1, "raman_active": false, "kinetic_energy": "O 97%", "motion": "stretches Mn–O"}, {"frequency_cm-1": 492, "symmetry": "Bu (⊥ b)", "relative_intensity": 1, "raman_active": false, "kinetic_energy": "O 96%", "motion": "stretches Mn–O"}, {"frequency_cm-1": 499, "symmetry": "Bu (⊥ b)", "relative_intensity": 0, "raman_active": false, "kinetic_energy": "O 75%"}, {"frequency_cm-1": 518, "symmetry": "Au (∥ b)", "relative_intensity": 57, "raman_active": false, "kinetic_energy": "O 65%, Ni 23%", "motion": "stretches Mn–O"}, {"frequency_cm-1": 518, "symmetry": "Bu (⊥ b)", "relative_intensity": 57, "raman_active": false, "kinetic_energy": "O 65%, Ni 23%", "motion": "stretches Mn–O"}, {"frequency_cm-1": 530, "symmetry": "Bg", "relative_intensity": null, "raman_active": true, "kinetic_energy": "O 99%"}, {"frequency_cm-1": 530, "symmetry": "Ag", "relative_intensity": null, "raman_active": true, "kinetic_energy": "O 99%"}, {"frequency_cm-1": 539, "symmetry": "Ag", "relative_intensity": null, "raman_active": true, "kinetic_energy": "O 100%", "motion": "stretches Mn–O"}, {"frequency_cm-1": 539, "symmetry": "Bg", "relative_intensity": null, "raman_active": true, "kinetic_energy": "O 100%", "motion": "stretches Mn–O"}, {"frequency_cm-1": 569, "symmetry": "Ag", "relative_intensity": null, "raman_active": true, "kinetic_energy": "O 100%", "motion": "stretches Ni–O"}, {"frequency_cm-1": 583, "symmetry": "Au (∥ b)", "relative_intensity": 0, "raman_active": false, "kinetic_energy": "O 82%", "motion": "stretches Ni–O"}, {"frequency_cm-1": 583, "symmetry": "Bu (⊥ b)", "relative_intensity": 0, "raman_active": false, "kinetic_energy": "O 82%", "motion": "stretches Ni–O"}, {"frequency_cm-1": 588, "symmetry": "Bg", "relative_intensity": null, "raman_active": true, "kinetic_energy": "O 84%, Mn 16%", "motion": "stretches Mn–O"}, {"frequency_cm-1": 588, "symmetry": "Ag", "relative_intensity": null, "raman_active": true, "kinetic_energy": "O 85%, Mn 15%", "motion": "stretches Mn–O"}, {"frequency_cm-1": 593, "symmetry": "Au (∥ b)", "relative_intensity": 0, "raman_active": false, "kinetic_energy": "O 86%", "motion": "stretches Mn–O"}, {"frequency_cm-1": 594, "symmetry": "Ag", "relative_intensity": null, "raman_active": true, "kinetic_energy": "O 89%", "motion": "stretches Mn–O"}, {"frequency_cm-1": 594, "symmetry": "Bg", "relative_intensity": null, "raman_active": true, "kinetic_energy": "O 85%", "motion": "stretches Mn–O"}, {"frequency_cm-1": 595, "symmetry": "Bu (⊥ b)", "relative_intensity": 0, "raman_active": false, "kinetic_energy": "O 85%", "motion": "stretches Mn–O"}, {"frequency_cm-1": 598, "symmetry": "Ag", "relative_intensity": null, "raman_active": true, "kinetic_energy": "O 97%"}, {"frequency_cm-1": 603, "symmetry": "Ag", "relative_intensity": null, "raman_active": true, "kinetic_energy": "O 98%"}, {"frequency_cm-1": 609, "symmetry": "Au (∥ b)", "relative_intensity": 0, "raman_active": false, "kinetic_energy": "O 99%", "motion": "stretches Mn–O"}, {"frequency_cm-1": 624, "symmetry": "Au (∥ b)", "relative_intensity": 0, "raman_active": false, "kinetic_energy": "O 100%", "motion": "stretches Mn–O"}, {"frequency_cm-1": 624, "symmetry": "Ag", "relative_intensity": null, "raman_active": true, "kinetic_energy": "O 100%", "motion": "stretches Mn–O"}, {"frequency_cm-1": 626, "symmetry": "Bu (⊥ b)", "relative_intensity": 6, "raman_active": false, "kinetic_energy": "O 63%, Mn 23%"}, {"frequency_cm-1": 656, "symmetry": "Bu (⊥ b)", "relative_intensity": 0, "raman_active": false, "kinetic_energy": "O 65%, Mn 29%", "motion": "stretches Mn–O"}]}, "structure": {"cell": {"a": 4.934, "b": 8.546, "c": 8.959, "beta": 100.58}, "sites": [["Ni", "2a", 0, 0, 0], ["Mn", "2d", 0, 0.5, 0.5], ["Mn", "4g", 0, 0.3333, 0], ["Mn", "4h", 0, 0.1666, 0.5], ["O", "4i", 0.1307, 0, 0.3921], ["O", "4i", 0.2929, 0, 0.8932], ["O", "8j", 0.1999, 0.1643, 0.1068], ["O", "8j", 0.1306, 0.3333, 0.3918]], "relaxed_in": "r²SCAN+U+rVV10 (U = 2.4 eV on Ni and 1.7 eV on Mn)", "starting_structure": "a calculated one from the Alexandria database"}, "ground_state": {"method": "r²SCAN+U+rVV10", "program": "dft", "energy_above_hull_meV_per_atom": 110, "magnetic_order": "ferromagnetic"}, "notes_on_the_results": {"notes": ["The second strongest line, at 479 cm⁻¹, is 100% as strong as the strongest, so a small error could make them change places.", "The Born charges, as means over directions and each element's atoms, are 2.76 for Ni, 4.30 for Mn and −2.02 for O. A line's dipole needn't follow from the mean Born charges, since their principal values run from 0.54 to 3.86 for Ni, from 1.21 to 6.03 for Mn and from −2.84 to −0.47 for O."]}, "run_times": {"this_property": ["r²SCAN+U+rVV10 finite-difference Γ-point phonons with their ground state (18 atoms, 108 k-points, spin-polarised): 17 min on 16 vCPUs (Intel Xeon).", "r²SCAN+U+rVV10 single point with Berry-phase polarisation, 31 runs (18 atoms, 144 k-points, spin-polarised): 26 to 77 s each on 16 vCPUs, summing to 24 min.", "HSE06 single point (18 atoms, 24 k-points, spin-polarised): 35 s on 16 vCPUs (Intel Xeon).", "HSE06 DFPT permittivity and Born charges with their ground state (18 atoms, 24 k-points, further k-points of its own for the field's response, spin-polarised): 13 min on 16 vCPUs (Intel Xeon).", "Together these used 14 vCPU-hours."]}}